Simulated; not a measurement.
{"formula": "Au(NO2)(NO3)4", "space_group": "P2_1/c", "property": "Mössbauer parameters", "of": {"nucleus": "197Au"}, "method": {"name": "r²SCAN+rVV10", "program": "dft", "known_error": "Those of linear gold(I) were 11 to 38% too small, and those of square-planar gold(III) up to 1.9 mm/s off, most of all where the measured one is near zero."}, "notes": ["Spin–orbit coupling is left out, which can move the gradients at and beside Au. In our tests it moved some heavy elements' by next to nothing, and Bi's in Bi₂Se₃ by over half.", "The remaining notes are on the crystal's structure and ground state.", "In a crystal of molecules, the gap in r²SCAN+rVV10 was typically 35 to 45% narrower than by G₀W₀ in our tests."], "values": {"sites": {"Au": {"isomer_shift_mm_per_s": null, "quadrupole_splitting_mm_per_s": 0.81, "Vzz_1e21_V_per_m2": 6.96, "asymmetry": 0.77, "Vzz_axis": "at 87° to its shortest bond (to O)"}}}, "structure": {"cell": {"a": 7.576, "b": 7.982, "c": 9.158, "beta": 118.59}, "sites": [["Au", "2a", 0, 0, 0], ["N", "2d", 0.5, 0, 0.5], ["N", "4e", 0.1372, 0.0707, 0.767], ["N", "4e", 0.3094, 0.744, 0.6426], ["O", "4e", 0.0233, 0.5447, 0.1967], ["O", "4e", 0.1758, 0.1124, 0.9223], ["O", "4e", 0.2269, 0.1562, 0.714], ["O", "4e", 0.2375, 0.6118, 0.689], ["O", "4e", 0.2477, 0.7317, 0.9946], ["O", "4e", 0.3879, 0.0983, 0.4862], ["O", "4e", 0.4333, 0.6726, 0.2562]], "relaxed_in": "r²SCAN+rVV10", "starting_structure": "a calculated one from the Open Quantum Materials Database"}, "ground_state": {"method": "r²SCAN+rVV10", "program": "dft", "energy_above_hull_meV_per_atom": 0, "magnetic_order": "none"}, "notes_on_the_results": {"notes": ["The parameters are for atoms at rest. Velocities are for the γ ray of 77.3 keV. The splitting has the sign of eQVzz, for the ground level's tabulated quadrupole moment Q of +547 mb (Stone, IAEA, INDC(NDS)-0833, 2021).", "At Au the isomer shift comes out as −0.02 mm/s.", "By Löwdin's projections in the DFT code, Au's d orbitals hold 9.00 electrons, and dxy + dx²−y² − (dxz + dyz)/2 − dz² is −0.39, with z along the axis of Vzz. These counts move charge from anions to cations, so they compare only between sites with like neighbours, and to about 0.03 electron. A positive imbalance makes Vzz more positive, but uneven p orbitals, which aren't counted, often outweigh it.", "The isomer shift is against a source in Pt, from the density at the nucleus by a straight line that is fitted to the measured shifts of 12 sites. It misses those by nearly a fifth of their range, so the shift isn't given as a value."]}, "run_times": {"this_property": ["r²SCAN+rVV10 single point with electric field gradients (40 atoms, 80 k-points): 28 s on 4 vCPUs (Intel Xeon).", "r²SCAN+rVV10 single point (40 atoms, 80 k-points): 61 s on 16 vCPUs (Intel Xeon).", "Together these used 18 vCPU-minutes."]}}